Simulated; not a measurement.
{"formula": "ScGa3N4", "space_group": "Cm", "property": "point defect", "of": {"defect": "Ga on N's site", "site": ["N", "2a", 0.3067, 0, 0.3015]}, "method": {"name": "r²SCAN supercell at one k-point, searched from several starting structures in PBEsol, relaxed in VASP, given its energies by single points in our DFT code, corrected for its size, and set against HSE06's band edges, with VASP's changes of energy in a larger supercell of 144 atoms", "program": "VASP 6.6.1 for the supercells' structures, with our DFT code for their energies, our DFT code for the band edges and the permittivity, and pydefect 0.10.1 for the correction", "known_error": "This sort of defect wasn't checked systematically, but donors' levels deeper than 0.1 eV were 0.4 eV from measured ones on average, and anion vacancies' 0.6 eV; formation energies were 0.5 eV off for Schottky and Frenkel pairs, nearly all in halides, and a like calculation of neutral oxygen vacancies was 0.8 eV off; those tests had no larger supercell. All those tests but the oxygen vacancies' had VASP's energies for the supercells, and not our DFT code's. The cells weren't relaxed again in our DFT code, which would usually change the energies only slightly. A capture's relaxation and emission peak are more sensitive to that."}, "notes": ["The remaining notes are on the crystal's structure and ground state.", "The gap in r²SCAN is typically 20 to 30% too narrow, by our tests."], "caution": "Some of these results are doubtful; see the notes after them.", "values": {"host_band_gap_eV": 3.39, "stable_charges": [4, 3, 2, 1, 0, -1, -2], "further_charges_may_be_stable": true, "transition_levels": [{"charges": "+4/+3", "above_valence_band_eV": 1.3, "below_conduction_band_eV": 2.08}, {"charges": "+3/+2", "above_valence_band_eV": 1.41, "below_conduction_band_eV": 1.98}, {"charges": "+2/+1", "above_valence_band_eV": 1.66, "below_conduction_band_eV": 1.73}, {"charges": "+1/0", "above_valence_band_eV": 1.96, "below_conduction_band_eV": 1.42}, {"charges": "0/-1", "above_valence_band_eV": 2.56, "below_conduction_band_eV": 0.82}, {"charges": "-1/-2", "above_valence_band_eV": 3.0, "below_conduction_band_eV": 0.39}], "formation_energy_with_fermi_level_at_valence_band_top_eV": {"+4": -2.34, "+3": -1.04, "+2": 0.38, "+1": 2.04, "0": 4.0, "-1": 6.57, "-2": 9.56}, "formation_energy_with_fermi_level_in_mid_gap_eV": 3.73, "growth_for_these_energies": {"favours_the_defect": "most", "chemical_potentials_from_elements_at_0_K_eV": {"Ga": 0.0, "N": -1.31}, "in_equilibrium_with": ["the phases into which the crystal would decompose, in its place", "elemental Ga", "solid ScN from the Materials Project"]}, "opposite_growth": {"chemical_potentials_from_elements_at_0_K_eV": {"Ga": -0.28, "N": -1.03}, "in_equilibrium_with": ["the phases into which the crystal would decompose, in its place", "N₂ gas at 1000 K and 1 bar", "solid ScN from the Materials Project"], "adds_to_formation_energy_eV": 0.55}, "unpaired_electrons": {"+4": 0, "+3": 1, "+2": 0, "+1": 1, "0": 2, "-1": 1, "-2": 0}}, "structure": {"cell": {"a": 11.922, "b": 3.263, "c": 5.664, "beta": 118.33}, "sites": [["Sc", "2a", 0, 0, 0], ["Ga", "2a", 0.2433, 0, 0.9038], ["Ga", "2a", 0.4974, 0, 0.4916], ["Ga", "2a", 0.7493, 0, 0.4161], ["N", "2a", 0.057, 0, 0.7067], ["N", "2a", 0.3067, 0, 0.3015], ["N", "2a", 0.5645, 0, 0.242], ["N", "2a", 0.8014, 0, 0.8011]], "relaxed_in": "r²SCAN", "starting_structure": "an ordered model of a disordered alloy, made by putting other elements into a structure from the Materials Project or the Crystallography Open Database and relaxing it with the learned potential PET-OMat"}, "ground_state": {"method": "r²SCAN", "program": "our DFT code", "energy_above_hull_meV_per_atom": 135, "magnetic_order": "none"}, "notes_on_the_results": {"notes": ["Charges from +4 to −2 were calculated, in a supercell of 72 atoms whose images lie 9.8 Å apart. There, at one mean-value k-point, away from Γ, VASP relaxed 140 defect structures with PBEsol, and then, with r²SCAN, the best at each charge that the defect held. A relaxation stops, often at its first step in the second functional, once it is predicted to gain under 4 meV more in the first or 8 meV in the second, and that gain is counted. One that runs out of steps may have up to 50 meV left. The size correction (after Kumagai and Oba) uses a static permittivity of 10.5 to 11.8 by axis. Each of three sites of N had its own search through the charges. The numbers here are for the site N2, on which the defect costs least in r²SCAN, to within 0.05 eV, at a charge of 0. Of the four sites that N has, only three were calculated.", "Aligned by the mean electrostatic potential, HSE06's valence-band top lies 0.54 eV below r²SCAN's, and its conduction-band bottom 0.28 eV above r²SCAN's, whose gap is 2.57 eV with the supercell's settings. Unless it is said below, a deep level stays put while those edges move, so its depth changes by that edge's shift.", "The formation energies and levels are from single points in our DFT code with r²SCAN, at the same k-point, on the structures that VASP relaxed: the perfect cell's and the defect's at charges of +4, +3, +2, +1, 0, −1 and −2. The elements' energies are our DFT code's too, as the chemical potentials are. The structures, the spins, the orbitals that decide which states count, the changes in the larger supercell and the relaxation that follows a capture are VASP's. So are r²SCAN's own gap and band edges above. Any other structure's energy is VASP's, plus the two codes' difference at the nearest of those charges.", "With r²SCAN, VASP also relaxed the states that are stable or nearly so in a larger supercell, of 144 atoms whose images lie 12.4 Å apart, and corrected them likewise. That changed their energies by +0.34 eV at +4, −0.02 eV at +3, −0.25 eV at +2, −0.04 eV at +1, +0.04 eV at 0, +0.10 eV at −1 and +0.06 eV at −2. The results include those changes, while the structures, the relaxation that follows a capture and any other state's energy are the first cell's. Counting from the valence-band top, the first cell alone gave (+4/+1) at 1.59 eV; (+1/0) at 1.88 eV; (0/−1) at 2.51 eV; (−1/−2) at 3.04 eV.", "At a charge of −2, it has 4 Ga at 2.26 Å and 1 Sc at 2.87 Å, where N had 4 Ga at 2.00 Å. At a charge of −1, with one unpaired electron and 43% of the atoms' spin on two Ga, it has 4 Ga at 2.27 to 2.33 Å and 1 Sc at 2.98 Å, where N had 4 Ga at 2.00 Å. At a charge of 0, with two unpaired electrons, it has 4 Ga at 2.30 to 2.36 Å and 1 Sc at 3.05 Å, where N had 4 Ga at 2.00 Å and 1 Sc at 3.22 Å. At a charge of +1, with one unpaired electron and 48% of the atoms' spin on two Ga, it has 4 Ga at 2.32 to 2.55 Å and 1 Sc at 3.11 Å, where N had 4 Ga at 2.00 Å and 1 Sc at 3.22 Å. At a charge of +2, it has 2 N at 2.32 to 2.78 Å and 4 Ga at 2.36 to 2.75 Å, where N had 4 Ga at 2.00 Å, and lies 0.7 Å off the site, and one Ga atom has moved 1.0 Å away from the defect's site.", "These energies put the crystal 135 meV per atom above its competing phases of other formulas, so it is taken as level with them, which narrows the chemical potentials' range or fixes them.", "No figures are given for its capture of an electron at a charge of +2, since the larger supercell changed the energies of the two charges very unequally, but the atoms' relaxation between them was calculated only in the smaller one.", "The levels on the other sites are only for information, and are from r²SCAN's energies in the first supercell, counted from HSE06's valence-band top. On N1 it costs 0.29 eV less in mid-gap, and has (+4/+2) at 1.78 eV; (+2/+1) at 2.04 eV; (+1/0) at 2.24 eV; (0/−1) at 3.35 eV. On N3 it costs 0.11 eV less in mid-gap, and has (+4/+3) at 1.72 eV; (+3/+2) at 1.94 eV; (+2/+1) at 2.42 eV; (+1/0) at 2.67 eV.", "N₂ is taken as no richer than at 1000 K and 1 bar, and all else is at 0 K. With the Fermi level less than 0.59 eV above the valence-band top its energy is below zero, so it would form until it had pushed the Fermi level back. No growth is in equilibrium with so unstable a crystal. Its own atoms' chemical potentials are on average 0.14 eV higher than those that are used, and one element's may be several times that, which would shift the formation energies, but not the levels.", "The size correction reaches 2.6 eV in the first supercell, so the energy at a charge of +4 and +3 is less sure. The charge +3 is stable by only 0.05 eV, which is within this method's error, so it may not be stable at all. Its structure at a charge of +4 and +3 isn't described here, and may differ by bonds that are broken or made. No charge more positive than +4 was calculated, though it may reach one, so a level may be missing, and the formation energy too high. Each charge's spin was chosen in PBEsol, at a k-point that splits degenerate levels, so a higher one may be the true one. Only the nearest neighbours are listed, so longer bonds may be left out. An element's sites are numbered in the order in which the structure lists them. HSE06 often makes so wide a gap too narrow, by a few tenths of an eV or, in the widest, by over 2 eV, so levels may lie further from one edge or both than is given, and one just inside the true gap may be missed. The edges' error also passes into the formation energies of charged states, and of those with a shallow or localised carrier."]}, "run_times": {"this_property": ["Our DFT code, r²SCAN single point, 9 runs: from 5 s (8 atoms, 96 k-points) to 63 s (72 atoms, 1 k-point, spin-polarised, charged cell) on 4 vCPUs (Intel Xeon), summing to 3.8 min.", "Our DFT code, HSE06 single point with band energies (8 atoms, 108 k-points, bands at 4 k-points): 42 s on 16 vCPUs (AMD EPYC).", "Our DFT code, r²SCAN single point with band energies (8 atoms, 225 k-points, bands at 4 k-points): 8 s on 4 vCPUs (AMD EPYC 9R45).", "Our DFT code, r²SCAN DFPT Γ-point phonons, permittivity and Born charges with their ground state (8 atoms, 160 k-points, further k-points of its own for the field's response): 17 s on 16 vCPUs (AMD EPYC).", "pydefect, finite-size charge corrections, 131 runs: 2 to 3 s each on 4 vCPUs, summing to 5.1 min.", "Its runs, timed or not, include those on the perfect crystal, and any on an element, but not those behind its hull of competing phases."]}}